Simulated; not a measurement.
{"fragment": "Si2H6", "formula": "Si2H6", "covered_by": "F*, 21 in the cell, or 15.4 a nm²", "face": "C54-TiSi₂(111)", "about": "Part of a network of reactions for the thermal atomic layer deposition of TiSi2 on itself. The slab was cut from the crystal at rev-vdW-DF2's lattice (a = 4.805, b = 8.267, c = 8.541 Å), and is 6.9 Å thick, with its lowest 42% of atoms held and Si outermost. In rev-vdW-DF2 it had the lowest surface energy of 26 endings of 9 low-index faces that aren't polar, each in its smallest cell, at chemical potentials midway between those of the film's equilibria with its two neighbouring solids. In rev-vdW-DF2's tests of this slab with Cl, CO and an adatom, a finer k-mesh than the energies' moved an energy of adsorption by up to 0.01 eV (1.1%), a wider cell (where the site was the same) by 0.006 eV (0.5%), and more held layers by 0.04 eV (3.5%), where the percentages are of those energies' mean size. The film is taken to be this form of the crystal, though it may grow in another, or be amorphous.", "method": "Plane-wave PAW DFT in our DFT code. rev-vdW-DF2 made the structures and vibrations, from starts that learned potentials proposed, and r²SCAN+rVV10, optB88-vdW and RPBE are single points on those structures. optB88-vdW is close kin to rev-vdW-DF2, so their agreement shows little. RPBE has no dispersion, so it binds large fragments too weakly, to the slab and to each other. A star marks what is adsorbed. Energies are electronic, with no zero-point energy unless they say so. PET-MAD ran with D3 dispersion. The slab is Ti24Si48, with its lowest 30 atoms held, in a cell of 1.36 nm² by 27.5 Å, with a dipole correction. Its k-mesh is 2×2 shifted for structures and 3×3 for energies, which are extrapolated from a Gaussian smearing of 0.2 eV. Each energy had a search for lower electronic states. rev-vdW-DF2's also tested for a magnet, and the other methods have spin only where it found one. In a bond or a structure the slab's atoms are marked (s) and the layer's (l), and z is from the slab's highest atom under the layer alone. Atoms count as bonded within 1.22 times the sum of their covalent radii plus 0.1 Å, and hollows of different stacking aren't told apart. Wavenumbers are with the slab held still, so by the reduced mass the stretch of a bond to one of its atoms is too low, by up to about half where that atom is much the lighter. The layer is held still too, so the stretch of a heavy atom's bond to one of its light atoms can be several times too low. The layer's copies are spectators, and whatever the equation names is added to them. Every structure has that same count, which stay whole on the slab but are arranged anew, and its energy is taken against the layer alone, as its own search arranged it, which needn't be the lowest way. What is added can squeeze the spectators into the rest of a small cell, which can cost more than on a wide face at this coverage. Only a metal atom that is added, bare or in a complex, may bond to spectators, and not if one of its ligands is their like. Any other bond to one counts as another species, and so as another step. Whether such a layer would form, or last at a process's temperature, isn't tested here.", "the_layer_alone_in_rev-vdW-DF2": {"copies_by_their_bonds": {"F to 1 Si and 1 Ti": 11, "F to 1 Si": 9, "F to 2 Ti": 1}, "it_rebuilds_the_face": "It moves atoms of the slab by up to about 1.7 Å."}, "known_errors": ["Against 9 binding energies of H, O and small molecules on Ru, Rh and Ir, derived from measurements, the mean absolute error was 0.33 eV (29% of the mean size) in rev-vdW-DF2, 0.49 (43%) in r²SCAN+rVV10, 0.33 (29%) in optB88-vdW and 0.29 (25%) in RPBE. In rev-vdW-DF2, all of them were too strong. RPBE's error is mostly that of NH₃ and two alkanes, which it binds too weakly or not at all. In rev-vdW-DF2, 7 differences between them of over 0.2 eV (0.61 on average) were 25% off, and 100% had the right sign. So rev-vdW-DF2 missed our pass mark (0.2 eV and 25%, with differences under 50% off and 85% right in sign). Trends between faces are barely tested. No measured case had a halogen, a precursor or a large ligand, or was on Mo or a compound.", "That check is of clean faces. Among spectators only two values were checked, water's binding among O on Ru and CO's barrier to burning among O on Rh (with 0.44 of a layer, against the measured 0.5), and the mean absolute error was 0.18 eV (20% of the mean size) in rev-vdW-DF2, 0.33 (37%) in r²SCAN+rVV10, 0.18 (21%) in optB88-vdW and 0.27 (30%) in RPBE. These are too few for a pass.", "A lower arrangement may exist. A fragment that is no step's reactant has seldom had such a start.", "Of 161 random states and tops on covered faces, a search twice as long from another seed found one lower by over 0.1 eV for 29 (18%), by 1.12 eV at most, and only a higher one for 25. It found one for 1 of the 2 that had none.", "In 14 random cases with no spin in the narrower cells, VASP's r²SCAN+rVV10 gave the saddles' heights over their two ends within 0.008 eV of this program's on average (1.0% of their mean size), and 0.04 eV at worst."], "search": "The learned potential PET-MAD relaxed 112 starts, and then 96 changes to the lowest. The starts brought the free molecule down onto the layer or into a hole in it, or took its poses from the clean face, so a lower form may lie behind a barrier. Some were set aside, as one of the slab's atoms left its site (11 starts); it broke up (11 starts); a spectator rose out of contact with the slab (1 start). Another learned potential relaxed the lowest again. DFT relaxed 5 of the proposed structures.", "reaction": "Si2H6(g) → Si2H6*", "its_energy_eV": {"covered": {"rev-vdW-DF2": -0.31, "r²SCAN+rVV10": -0.31, "optB88-vdW": -0.45, "RPBE": 0.18, "range": "0.63 eV, 202% of their mean size (0.14 eV without RPBE)", "signs": "differ, but only by RPBE's"}, "clean": {"rev-vdW-DF2": -0.58, "r²SCAN+rVV10": -0.6, "optB88-vdW": -0.52, "RPBE": 0.21}}, "rise_from_the_clean_face_eV": {"rev-vdW-DF2": 0.27, "r²SCAN+rVV10": 0.3, "optB88-vdW": 0.07, "RPBE": -0.03, "range": "0.33 eV, 197% of their mean size (0.23 eV without RPBE)", "signs": "too near zero to tell"}, "in_rev-vdW-DF2": {"bonded": "it lies clear of the slab", "bonded_on_the_clean_face": "Si to 1 Si and 1 Ti; H to 1 Si and 1 Ti", "bonds_to_the_slab_Å": "none, and the nearest contact is 3.49 Å", "own_bonds_Å": {"Si1–H2": 1.49, "Si1–H3": 1.49, "Si1–H4": 1.49, "Si1–Si5": 2.35, "Si5–H6": 1.49, "Si5–H7": 1.5, "Si5–H8": 1.5}, "bader_charge_e": 0.04, "bader_charges_e": {"Si1": 1.98, "H2": -0.64, "H3": -0.64, "H4": -0.64, "Si5": 1.91, "H6": -0.64, "H7": -0.64, "H8": -0.64}, "work_function_eV": {"the_layer_alone": 6.14, "with_it": 6.05}, "wavenumbers_cm-1": "32 42 48 53 75 115 166 370 388 420 612 619 817 888 910 913 925 927 2133 2146 2153 2157 2165 2173", "to_the_nearest_spectators_Å": ["H8–F(l) 2.64", "H3–F(l) 2.92", "H7–F(l) 3.27"], "structure_Å": "Si1 0.00 0.00 3.76; H2 -1.05 -1.06 3.81; H3 -0.64 1.29 3.39; H4 0.61 0.13 5.12; Si5 1.63 -0.59 2.19; H6 2.45 -1.75 2.66; H7 2.56 0.55 1.91; H8 0.98 -0.97 0.90; F(l) -0.45 -0.53 -1.27; F(l) -0.13 3.50 1.56; F(l) 4.89 0.60 -0.39"}, "notes": ["Si2H6* is bound differently on the clean face (Si to 1 Si and 1 Ti; H to 1 Si and 1 Ti), so the two faces' values are of unlike states."], "doubts": ["Some of these results are doubtful; see the notes after them."], "notes_on_the_results": {"doubts": ["Si2H6*, with the layer, moves an atom of the slab by about 1.93 Å, so it doesn't simply lie on the face as that was cut.", "On PET-MAD 14 of 112 starts of Si2H6* broke up, so it may split where it reaches the slab, as most of those starts put it in a ready hole in the layer. Its state is only the lowest that stayed whole.", "In rev-vdW-DF2 2 of 5 starts of Si2H6* on the clean face didn't stay as they were. The lowest of those became SiH3SiH2* + H*, 0.02 eV below the given state, which may be short-lived."]}, "run_times": ["a search for a fragment's layers with the learned potential PET-MAD (102 atoms): 4,499 s on 16 vCPUs (AMD EPYC).", "anneals by molecular dynamics, and relaxations with a learned potential, and not DFT (93 atoms): 82 s on one shared H100.", "relaxations with a learned potential, and not DFT, 2 runs (93 to 101 atoms): 1 to 4 s each on one shared H100.", "rev-vdW-DF2 relaxation of a slab in our DFT code, 10 runs (93 to 101 atoms): 66 to 363 s each on 16 vCPUs (AMD EPYC, Intel Xeon).", "rev-vdW-DF2 single point on a slab in our DFT code, with a search for lower electronic states, 6 runs (93 to 101 atoms): 32 to 751 s each on 16 vCPUs (AMD EPYC, Intel Xeon).", "a search for a fragment's poses with the learned potential PET-MAD (80 atoms): 400 s on 16 vCPUs (AMD EPYC).", "a search for a fragment's poses among spectators with the learned potential PET-MAD (101 atoms): 1,626 s on 16 vCPUs (Intel Xeon).", "r²SCAN+rVV10 single point on a slab in our DFT code, with a search for lower electronic states, 3 runs (93 to 101 atoms): 215 to 331 s each on 16 vCPUs (AMD EPYC, Intel Xeon).", "optB88-vdW single point on a slab in our DFT code, with a search for lower electronic states, 3 runs (93 to 101 atoms): 46 to 74 s each on 16 vCPUs (AMD EPYC, Intel Xeon).", "RPBE single point on a slab in our DFT code, with a search for lower electronic states, 3 runs (93 to 101 atoms): 30 to 86 s each on 16 vCPUs (AMD EPYC, Intel Xeon).", "rev-vdW-DF2 force constants of an adsorbate by finite differences in our DFT code, 2 runs (101 atoms): 315 to 349 s each on 16 vCPUs (AMD EPYC)."]}